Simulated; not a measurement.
{"formula": "Zr2Fe3Si", "space_group": "P6_3/mmc", "property": "phonon-limited electrical resistivity", "method": {"name": "Harmonic phonons and their coupling to each spin's electrons by linear response in PBEsol, without spin–orbit coupling, and then the Boltzmann equation with the spins held in the ground state's order, whose result our own script scales to the converged plasma energies", "program": "dft", "known_error": "It leaves out magnons and disorder of the spins, and in our tests it gave 0.24 to 0.79 times the measured resistivities of seven magnets that are ordered at 300 K, and Fe's current a polarisation of 21%, against 77% measured in a film (arXiv:2412.20531)."}, "notes": ["The mesh of phonons stands for a supercell 15 Å wide.", "The resistivity that is given without an axis is the inverse of the conductivity's mean over directions, any mean free path is a mean too, and each plasma energy a root mean square.", "Magnons and disorder of the spins are left out. They add to the resistivity and mix the two spins' currents, the more so the nearer the ordering temperature is, which isn't calculated here.", "A magnet's phonons are interpolated plainly, with no correction from the mesh for the Fermi surface, which can put λ a fifth or more off.", "These numbers are for spins that are held in order, which can itself make directions differ. If the real crystal orders only below 300 K, or not at all, then at 300 K its current isn't polarised, and any disordered moments may scatter more than the phonons do.", "It's in PBEsol since we don't run r²SCAN's linear response on magnets.", "The remaining notes are on the crystal's structure and ground state.", "r²SCAN can give a metal moments that are too large, or that the real one lacks, and can choose the wrong order."], "caution": "Some of these results are doubtful; see the notes after them.", "structure": {"cell": {"a": 4.982, "c": 8.166}, "sites": [["Zr", "4f", "1/3", "2/3", 0.0631], ["Fe", "6h", 0.8307, 0.6614, 0.25], ["Si", "2a", 0, 0, 0]], "relaxed_in": "r²SCAN", "starting_structure": "a calculated one from the Materials Project"}, "values": {"resistivity_300K_microohm_cm": 35, "resistivity_by_axis_300K_microohm_cm": {"a": 45, "c": 25}, "current_weighted_mean_free_path_300K_nm": 5.0, "currents_spin_polarisation_towards_the_majority_percent": 9, "largest_size_of_that_polarisation_along_any_direction_percent": 43, "carriers_by_spin": {"majority": {"plasma_energy_eV": 2.5, "states_at_fermi_level_per_eV_per_atom": 0.36, "electron_phonon_coupling_lambda": 0.37, "transport_electron_phonon_coupling": 0.37}, "minority": {"plasma_energy_eV": 2.0, "states_at_fermi_level_per_eV_per_atom": 0.26, "electron_phonon_coupling_lambda": 0.29, "transport_electron_phonon_coupling": 0.29}}}, "ground_state": {"method": "r²SCAN", "program": "dft", "energy_above_hull_meV_per_atom": 0, "magnetic_order": "ferrimagnetic"}, "notes_on_the_results": {"notes": ["The values aren't for the structure given, but for the one to which it relaxes again in PBEsol, where its volume is 5.3% smaller. The moments within its atoms' spheres are 36% below the ground state's, and its net moment is 3.83 μB per formula unit, against the ground state's 4.43.", "The current is shared between the spins by Ziman's formula, as if only phonons scattered, and no collision flipped a spin. Its polarisation is then +9% in the mean over directions, and runs from −21% to +43% with the direction.", "Any mean free path isn't scaled to the converged plasma energies, and its convergence wasn't checked. With an eighth of the points on the mesh for the Fermi surface, the resistivity differs by up to 2%. For any spin that carries much of the current, the full mesh's density of states is within 3% of the converged one. The phonons' own mesh wasn't refined. At q = (0.5, 0, 0) and q = (0.5, 0, 0.5) in the reciprocal axes of the cell that is given, where a distortion would double the primitive cell, the phonons are merely interpolated, so an instability there could be missed."]}, "run_times": {"this_property": ["PBEsol single point, 2 runs (12 atoms, spin-polarised): 8 s (75 k-points) and 17 s (700 k-points) on 4 vCPUs (Intel Xeon).", "PBEsol relaxation (12 atoms, 320 k-points, spin-polarised, 6 steps): 10 s on 16 vCPUs (Intel Xeon).", "PBEsol DFPT electron–phonon coupling with its ground state and Boltzmann resistivity (12 atoms, 144 k-points, 18-point q-mesh, 3,888-point fine k- and q-mesh, spin-polarised): 24 min on 60 vCPUs (AMD EPYC).", "Together these used 24 vCPU-hours."]}}